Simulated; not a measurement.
{"title": "Diffusion of Os through HfC, by C vacancies", "series": ["Guests in HfC, on the C site", "Os in conducting carbides, on a non-metal's site"], "method": "Plane-wave PAW DFT in our DFT code, in a neutral periodic cell of the ideal crystal, of fixed size, at 0 K, with no zero-point energy or spin–orbit coupling. The learned potential PET-OMat-S 1.0 proposed starting structures, and gives none of the values. r²SCAN relaxed them with quicker settings: a 2×2×2 k-mesh, a smearing of 0.2 eV, coarser grids, larger cores for a host's late metals, and plane waves that fade out around 390 eV. r²SCAN's energies are single points at those structures, on a 5×5×5 mesh (interpolated from a coarser one) with that cutoff at 570 eV and a search for lower electronic and magnetic states, and are extrapolated from a smearing of 0.1 eV to none. PBEsol, RPBE and optB86b-vdW gave single points on the coarse mesh, with spin only where r²SCAN has moments and with those structures stretched to each one's own lattice, and take r²SCAN's correction for the mesh.", "search": "The potential found 10 forms and tried 59 paths between them. r²SCAN then made 13 relaxations, screened the saddles that could matter by single points, and made 9 climbing-image elastic bands, from bent starts. No saddle's vibrations were calculated. The search allows one vacancy, within 6.0 Å of the guest, and at most one host atom on a wrong site, so it leaves out clusters of vacancies. This is diffusion through the perfect lattice, while in a real film grain boundaries are often much faster.", "definitions": "The migration barrier is the highest saddle of the lowest path found on which the guest can travel without end, over the defect's lowest form. The pair has to travel as a whole, so the vacancy must also get round the guest, or leave it and come back. A binding energy is positive where the two attract. The activation energies are the highest saddle over the lone guest on its site, with and without the cost of making the vacancy, and hold at low temperature while few guests are paired. But where a vacancy costs less than the binding energy, most guests on these sites are paired in equilibrium, so the one with equilibrium vacancies counts from the pair, and equals the migration barrier. Clusters aren't allowed for. A guest that prefers another sort of site has to pay that difference too. A removed host atom goes to a reservoir at either of two limits. Each is where the host meets that pure element (hexagonal close-packed Hf; diamond) or, if that comes first, where the other element's vacancies cost nothing. Each method has its own limits, which are named as in r²SCAN. These are outer bounds, which ignore antisites, the host's other compounds and any that the guest would form. A relaxation volume is by how much the defect would swell a free crystal, and directions are on the conventional cell's three axes.", "known_errors": "Against measurements, the main method's activation energies with equilibrium vacancies, taken at a pure element's chemical potential or midway between the two and not at these records' narrower limits, were 51% off on average (2.25 eV, and at worst 101% too high, for Mo in MoSi₂) for 10 cases in TiC, ZrC, NbC, NiAl, MoSi₂, TiSi₂, CoSi₂ and TiN, and 9 were too high. That misses our mark for the values. The other functionals erred alike. The cell's size and the search's limits explain a part. The rest, which wasn't tested, is probably that real samples are off stoichiometry, and diffuse by clusters of defects or along boundaries. So diffusion in a real film may be many decades faster. The barrier wasn't checked apart from the other terms. In tests, a final mesh 1.6 times as dense moved 9 barriers by 0.01 eV on average (0.4% of their size, and 0.03 eV at most), and 21 vacancies' formation energies by 0.03 eV on average (1.4% of their size, and 0.13 eV at most). Cells of twice the size moved 14 barriers by 0.09 eV on average (3.0% of their size, and 0.39 eV at most), and 12 vacancies' formation energies by 0.07 eV on average (2.3% of their size, and 0.29 eV at most). VASP in our DFT code's place moved 7 barriers by 0.01 eV on average (0.3% of their size, and 0.02 eV at most), and 4 vacancies' formation energies by 0.01 eV on average (0.3% of their size, and 0.02 eV at most). The search can miss a lower path or form. Of 53 routes that a test searched again, twice as hard and with other potentials, 4 ended with a saddle or a resting form over 0.1 eV lower, and 2 with one that much higher, by up to 23% of the barrier. Binding energies are less sure in proportion. The denser mesh moved 7 of them by 0.03 eV on average (9% of their size, and 0.06 eV at most), and the larger cells moved 10 by 0.04 eV (10%, and 0.14 eV at most).", "host": {"name": "HfC", "structure": "rock salt", "space_group": "Fm-3m (225)", "r²SCAN lattice constants, Å": [4.641, 4.641, 4.641], "r²SCAN bulk modulus, GPa": 245, "supercell": "128 sites, at least 13.13 Å from their images", "formation energy, eV per atom": {"r²SCAN": -1.14, "PBEsol": -1.0, "RPBE": -0.97, "optB86b-vdW": -1.05}, "r²SCAN mean Bader charges, e": {"Hf": 2.07, "C": -2.07}, "r²SCAN chemical potentials, in eV from the pure elements'": {"Hf-rich (where C vacancies cost nothing)": {"Hf": -0.84, "C": -1.44}, "C-rich": {"Hf": -2.28, "C": 0.0}}}, "values": {"migration barrier, eV": {"r²SCAN": 2.87, "PBEsol": 2.58, "RPBE": 2.49, "optB86b-vdW": 2.73}, "vacancy's formation energy, eV": {"against pure C": {"r²SCAN": 1.44, "PBEsol": 1.22, "RPBE": 1.12, "optB86b-vdW": 1.42}, "Hf-rich (where C vacancies cost nothing)": {"r²SCAN": 0.0, "PBEsol": 0.0, "RPBE": 0.0, "optB86b-vdW": 0.0}, "C-rich": {"r²SCAN": 1.44, "PBEsol": 1.22, "RPBE": 1.12, "optB86b-vdW": 1.42}}, "activation energy with equilibrium vacancies, eV": {"Hf-rich (where C vacancies cost nothing)": {"r²SCAN": 2.87, "PBEsol": 2.58, "RPBE": 2.49, "optB86b-vdW": 2.73}, "C-rich": {"r²SCAN": 3.72, "PBEsol": 3.16, "RPBE": 3.03, "optB86b-vdW": 3.55}}, "binding energy of the lowest pair, eV": {"r²SCAN": 0.6, "PBEsol": 0.63, "RPBE": 0.58, "optB86b-vdW": 0.59}, "activation energy at a fixed concentration of vacancies, eV": {"r²SCAN": 2.28, "PBEsol": 1.95, "RPBE": 1.91, "optB86b-vdW": 2.14}, "r²SCAN binding energy of a pair 5.68 Å apart, partly with the quicker settings, eV": 0.14, "the path's highest hop that moves the guest": {"in which": "the guest moves 2.39 Å", "its top over the lowest pair, eV": {"r²SCAN": 0.6, "PBEsol": 0.53, "RPBE": 0.57, "optB86b-vdW": 0.63}}, "directions": "That barrier is for travel in all three dimensions.", "agreement": "r²SCAN, PBEsol, RPBE and optB86b-vdW put the migration barrier from 2.49 to 2.87 eV, a spread of 13% of r²SCAN's value."}, "rates": {"about": "Each is log₁₀ of a rate in s⁻¹, as ν exp(−E/kT) with that functional's energy. ν is 16 THz, the frequency in a sine-shaped well of the limiting hop's r²SCAN height, length and mass. That leaves out the entropy and the number of equivalent hops, which can add two or more decades, and an error of 0.1 eV is 0.75 decades at 400 °C.", "one pair's passages over the highest saddle": {"100 °C": {"r²SCAN": -25.6, "PBEsol": -21.7, "RPBE": -20.5, "optB86b-vdW": -23.7}, "400 °C": {"r²SCAN": -8.3, "PBEsol": -6.1, "RPBE": -5.5, "optB86b-vdW": -7.2}, "800 °C": {"r²SCAN": -0.3, "PBEsol": 1.1, "RPBE": 1.5, "optB86b-vdW": 0.4}}}, "the lowest form, in r²SCAN": {"form": "The guest is on a site of C, 0.56 Å from its centre. Empty site: C (2.9 Å from the guest).", "guest's nearest atoms' distances, Å": {"Hf": [2.39, 2.39, 2.39, 2.7, 2.7, 2.7], "C": [2.76, 2.76]}, "guest's Bader charge, e": -1.69, "guest's Bader volume, Å³": 22.1, "guest's moment, μB": 0.0, "relaxation volume, Å³": 17.4, "atoms around the guest (x y z from it, Å)": "Hf 0.47 -0.50 2.29; Hf 0.47 2.29 -0.50; Hf -2.32 -0.43 -0.43; Hf 2.66 -0.29 -0.29; Hf 0.35 -2.66 -0.30; Hf 0.35 -0.30 -2.66; C -1.91 -0.33 1.96; C -1.91 1.96 -0.33; C -2.02 -2.66 -0.33; C -2.02 -0.32 -2.66; C 0.37 -2.67 2.07; C 0.37 2.07 -2.67; C 2.70 -0.31 2.06; C 2.70 2.06 -0.31; Hf -2.03 1.95 1.95"}, "the highest saddle, in r²SCAN": {"on a hop in which": "an atom of C moves 2.2 Å", "that atom's nearest atoms' distances, Å": {"Os": [1.97], "Hf": [2.14, 2.2, 2.22, 2.47], "C": [2.18]}, "guest's nearest atoms' distances, Å": {"C": [1.97], "Hf": [2.47, 2.48, 2.53]}, "guest's Bader charge, e": -1.14, "guest's Bader volume, Å³": 19.3, "guest's moment, μB": 0.0, "relaxation volume, Å³": 22.9, "atoms around the guest (x y z from it, Å)": "C 1.11 1.07 1.23; Hf 2.44 0.15 -0.30; Hf -0.20 -2.47 -0.09; Hf -0.42 0.13 2.49; Hf -0.29 2.57 -0.13; Hf -0.15 0.23 -2.58; Hf -2.60 0.20 -0.09; C 2.17 -2.12 -0.10; C -0.18 -2.17 2.23; C -0.16 -2.15 -2.39; C 2.21 0.18 -2.48; C -2.50 -2.20 -0.09; C -0.19 2.49 2.24; C -2.57 0.16 2.27"}, "path": {"about": "Energies here are r²SCAN's with the quicker settings, over form A, which is the lowest with the final ones. These hops can be repeated without end, and each round advances the guest by 1.64 Å along [1 0 -1] on average.", "forms": {"A": {"energy, eV": 0.0, "form": "The guest is on a site of C, 0.56 Å from its centre. Empty site: C (2.9 Å from the guest)."}, "B": {"energy, eV": 2.24, "form": "The guest is on a site of C, 0.1 Å from its centre. Empty or shared sites: C (3.2 Å from the guest), C (3.2 Å from the guest). An atom of C (2.0 Å from the guest) lies off the sites, 1.49 Å from an atom of C."}}, "hops": [{"from": "A", "to": "B", "in which": "an atom of C moves 2.2 Å", "top, eV": 2.9}, {"from": "B", "to": "A", "in which": "an atom of C moves 2.2 Å", "top, eV": 2.9}, {"from": "A", "to": "A", "in which": "the guest moves 2.39 Å", "top, eV": 0.59}, {"from": "A", "to": "A", "in which": "the guest moves 0.69 Å", "top, eV": 0.14}]}, "run_times": ["r²SCAN relaxation of the perfect supercell, in our DFT code (128 atoms): 133 s on 16 vCPUs (AMD EPYC).", "r²SCAN single points at the full cutoff, on the fine mesh with a search for lower electronic states, and on the coarse mesh, in our DFT code, 6 runs (127 to 128 atoms): 47 to 71 s each on one H100.", "single points in PBEsol, RPBE, optB86b-vdW, in our DFT code, 4 runs (127 to 128 atoms): 12 to 28 s each on one H100.", "relaxations of a reference crystal or molecule in each functional, in our DFT code, 8 runs (2 to 8 atoms): 9 to 38 s each on 8 vCPUs (AMD EPYC, AMD EPYC 9755).", "a search for forms and paths with the learned potential PET-OMat-S 1.0, which only proposes structures (127 atoms): 709 s on 8 vCPUs (Intel Xeon).", "a stretch of the search for the lowest path, which is many r²SCAN relaxations and elastic bands, in our DFT code (127 atoms): 248 s on one H100.", "a search for single sites' forms with the learned potential PET-OMat-S 1.0, which only proposes structures, 2 runs (127 to 128 atoms): 62 to 535 s each on 4 vCPUs (AMD EPYC).", "r²SCAN relaxations of one site, in our DFT code, 2 runs (127 to 128 atoms): 105 to 721 s each on 8 vCPUs (AMD EPYC, AMD EPYC 9755)."]}